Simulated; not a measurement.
{"formula": "TiNiAuZn", "space_group": "F-43m", "property": "relaxed structure and formation energy", "method": {"name": "r²SCAN", "program": "our DFT code", "known_error": "On alloys and other crystals with few anions or none in our tests, it missed measured formation enthalpies by 0.05 eV per atom and volumes by 1.5% on average. Its competing phases and elements may have used any of our builds. Put on one zero, their energies agreed within 0.13 meV per atom in nine of ten, but about one magnetic run in fifty ended in another state."}, "notes": ["A learned potential took the relaxation's first steps, and DFT finished it. No distortion of lower symmetry was looked for, except any that an order of spins or orbitals brings, so the crystal may be unstable against one.", "The values with spin–orbit coupling rest on a further run, with no atom moved. All the others leave it out. In our tests on six compounds, our DFT code and VASP differed by 0.01 eV per atom on average in the coupling's effect on the formation energy.", "The hull is built from a list of measured and predicted phases of these elements, in the same method. Most of those were relaxed by a learned potential and then loosely by DFT, which in a few left the potential's cell as it was.", "In our tests the cohesive energies of 22 transition metals missed by 0.4 eV per atom on average, and a compound carries its elements' errors in proportion.", "The states at the Fermi level are averaged over about 0.1 eV.", "The formation energy is relative to ω-Ti (lower in r²SCAN than its usual form), ferromagnetic fcc Ni, fcc Au and hcp Zn.", "Our list of phases has no other structure of this formula, so none was compared."], "values": {"formation_energy_eV_per_atom": -0.321, "energy_above_hull_meV_per_atom": 84, "cohesive_energy_eV_per_atom": 3.88, "band_gap_eV": 0.0, "states_at_fermi_level_per_eV_per_atom": 0.75, "unenhanced_sommerfeld_coefficient_mJ_per_K2_per_mol_of_atoms": 1.78, "density_g_per_cm3": 10.69, "volume_Å3_per_atom": 14.33, "magnetic_order": "none", "formation_energy_with_spin_orbit_eV_per_atom": -0.344, "band_gap_with_spin_orbit_eV": 0.0, "states_at_fermi_level_with_spin_orbit_per_eV_per_atom": 0.75, "dimensions_of_bonding": 3, "is_polar": false, "nearest_neighbours_Å": {"Ni–Zn": 2.65, "Ti–Au": 2.65}, "neighbours": {"Ti": "4 Au at 2.65 Å, 4 Ni at 2.65 Å and 6 Zn at 3.06 Å", "Ni": "4 Zn at 2.65 Å, 4 Ti at 2.65 Å and 6 Au at 3.06 Å", "Au": "4 Ti at 2.65 Å, 4 Zn at 2.65 Å and 6 Ni at 3.06 Å", "Zn": "4 Ni at 2.65 Å, 4 Au at 2.65 Å and 6 Ti at 3.06 Å"}, "lowest_mixture_of_other_formulas": [{"formula": "TiNi2Zn", "space_group": "Fm-3m", "share_of_atoms": 0.434, "formation_energy_eV_per_atom": -0.41, "structure_is_from": "the Materials Project"}, {"formula": "TiAu2", "space_group": "Cmcm", "share_of_atoms": 0.326, "formation_energy_eV_per_atom": -0.489, "structure_is_from": "our own calculations"}, {"formula": "Ni16Zn53", "space_group": "Cmce", "share_of_atoms": 0.141, "formation_energy_eV_per_atom": -0.201, "structure_is_from": "the Materials Project"}, {"formula": "TiAuZn", "space_group": "P6_3/mmc", "share_of_atoms": 0.098, "formation_energy_eV_per_atom": -0.401, "structure_is_by_analogy": true}], "energy_above_that_mixture_meV_per_atom": 84}, "structure": {"cell": {"a": 6.121}, "sites": [["Ti", "4a", 0, 0, 0], ["Ni", "4c", 0.25, 0.25, 0.25], ["Au", "4d", 0.75, 0.75, 0.75], ["Zn", "4b", 0.5, 0.5, 0.5]], "relaxed_in": "r²SCAN", "before_relaxation": {"source": "a calculated one from the Alexandria database", "space_group": "F-43m", "cell": {"a": 6.19}, "sites": [["Ti", "4a", 0, 0, 0], ["Ni", "4c", 0.25, 0.25, 0.25], ["Au", "4d", 0.75, 0.75, 0.75], ["Zn", "4b", 0.5, 0.5, 0.5]]}}, "notes_on_the_results": {"notes": ["No lower state came from starting with parallel or opposed spins."]}, "run_times": {"relaxation_and_ground_state": ["The learned potential PET-OMat, first guess at the structure, which DFT may not use (4 atoms): 8 s on 4 vCPUs (AMD EPYC).", "Our DFT code, r²SCAN single point, 11 runs: from 4 s (4 atoms, 6×6×6 k-mesh, spin-polarised) to 32 s (8 atoms, 256 k-points, spin-polarised, light settings) on 4 vCPUs, summing to 2.5 min.", "Our DFT code, r²SCAN relaxation, 2 runs (4 atoms, 4 steps): 6 s (9×9×9 k-mesh) and 17 s (15×15×15 k-mesh) on 4 vCPUs (AMD EPYC).", "Our DFT code, r²SCAN single point with band energies (4 atoms, 9×9×9 k-mesh, bands at 132 k-points): 10 s on 4 vCPUs (Intel Xeon).", "Our DFT code, r²SCAN single point with density of states (4 atoms, 13×13×13 k-mesh): 9 s on 4 vCPUs (AMD EPYC).", "Our DFT code, r²SCAN+SOC single point with density of states (4 atoms, 13×13×13 k-mesh): 11 s on 16 vCPUs (AMD EPYC).", "Together these used 16 vCPU-minutes."]}}